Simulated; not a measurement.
{"formula": "Cu4Zr7S16", "space_group": "R3m", "property": "point defect", "of": {"defect": "Cu on Zr's site", "site": ["Zr", "9b", 0.1676, 0.8324, 0.8931]}, "method": {"name": "HSE06 supercell at one k-point, with the atoms held where r²SCAN left them after a search in PBEsol, and corrected for its size", "program": "VASP 6.6.1, with our DFT code for the band gap and the permittivities, and pydefect 0.10.1 for the correction"}, "notes": ["Charges from −1 to −3 were calculated, in a supercell of 81 atoms whose images lie 12.7 Å apart. There, at one mean-value k-point, away from Γ, VASP relaxed 13 defect structures with PBEsol, and then, with r²SCAN, the best at each charge that the defect held. A relaxation stops, often at its first step in the second functional, once it is predicted to gain under 4 meV more in the first or 8 meV in the second, and that gain is counted. One that runs out of steps may have up to 50 meV left. The size correction (after Kumagai and Oba) uses a static permittivity of 18 to 30 by axis, from our DFT code's perturbation theory with r²SCAN. That functional gives this crystal a direct gap of only 0.46 eV, so the permittivity is a rough one, from a coarse k-mesh that avoids the points of high symmetry. Of three sites it is on the one that is lowest at a charge of −3, by 0.05 and 0.14 eV in PBEsol. Its other charges were started only there, and on another site its levels may differ.", "VASP then ran HSE06 on four of the defect's structures and on the perfect cell, with the atoms held. Those are the states that were stable in r²SCAN or might become so, with any other spin that lay lowest in PBEsol but that neither of the two could hold, and the hybrid hasn't tested any other charge. The valence-band top is the perfect cell's highest level, moved by r²SCAN's step from its k-point to the true top, and the gap of 1.1 eV is HSE06's by our DFT code.", "Where Cu has a partly filled d or f shell, its levels are less sure, since its structures and spins come from semilocal functionals, and a hybrid too can misplace such a shell.", "Each charge's spin was chosen at a k-point that splits degenerate levels, and in PBEsol unless another came close there, so a higher one may be the true one. Only the nearest neighbours are listed, so longer bonds may be left out.", "The remaining notes are on the crystal's structure and ground state.", "r²SCAN puts Cu's and Ag's filled d levels too high, so such a compound's gap is typically 0.6 to 1.1 eV too narrow, and can close."], "caution": "Some of these results are doubtful; see the notes after them.", "structure": {"cell": {"a": 7.424, "c": 35.788}, "sites": [["Cu", "3a", 0, 0, 0], ["Cu", "3a", 0, 0, 0.119], ["Cu", "3a", 0, 0, 0.2866], ["Cu", "3a", 0, 0, 0.6202], ["Zr", "3a", 0, 0, 0.8099], ["Zr", "9b", 0.1616, 0.8384, 0.3891], ["Zr", "9b", 0.1676, 0.8324, 0.8931], ["S", "3a", 0, 0, 0.1845], ["S", "3a", 0, 0, 0.4304], ["S", "3a", 0, 0, 0.6838], ["S", "3a", 0, 0, 0.9341], ["S", "9b", 0.1612, 0.8388, 0.7658], ["S", "9b", 0.1678, 0.8322, 0.2642], ["S", "9b", 0.1694, 0.8306, 0.0176], ["S", "9b", 0.1743, 0.8257, 0.5178]], "relaxed_in": "r²SCAN", "starting_structure": "a guess, made by putting other elements into another crystal's structure, and relaxing or resizing it with learned potentials"}, "values": {"host_band_gap_eV": 1.09, "stable_charges": [0, -1, -2], "further_charges_may_be_stable": true, "transition_levels": [{"charges": "0/-1", "above_valence_band_eV": null, "below_conduction_band_eV": null}, {"charges": "-1/-2", "above_valence_band_eV": 0.77, "below_conduction_band_eV": 0.32}]}, "ground_state": {"method": "r²SCAN", "program": "our DFT code", "energy_above_hull_meV_per_atom": 0, "magnetic_order": "none"}, "notes_on_the_results": {"notes": ["As the Fermi level rises through the gap, the defect's charge goes from 0 to −1, then −2. (0/−1) isn't settled: at a charge of 0, a further hole may well be held like the one before it, but this method can't show by how much. (−1/−2) lies 0.77 eV above the valence-band top and 0.32 eV below the conduction-band bottom. It isn't known whether the defect can turn positive.", "Counting from the valence-band top, the study from r²SCAN's energies, in the same gap, has (0/−1) not settled; (−1/−2) at 0.84 eV.", "At a charge of −2, with one unpaired electron and 50% of the atoms' spin on one Cu, it has 5 S at 2.46 Å, where Zr had 6 S at 2.53 to 2.61 Å and 1 Cu at 3.03 Å (of which 1 Cu is now 3.26 Å away and 1 S is now 3.20 Å away), and lies 0.4 Å off the site. At a charge of −1, with two unpaired electrons and 62% of the atoms' spin on two Cu and one S, it has 5 S at 2.42 to 2.48 Å, where Zr had 6 S at 2.53 to 2.61 Å and 1 Cu at 3.03 Å (of which 1 Cu is now 3.55 Å away and 1 S is now 3.17 Å away), and lies 0.3 Å off the site.", "The closed shell at a charge of −3 didn't come out stable, but may be, since in r²SCAN the size correction and the valence-band top's move to HSE06's come to over two thirds of its level's height."], "on_the_method": {"known_error": "This sort of defect wasn't checked systematically, but donors' levels deeper than 0.1 eV were 0.3 eV from measured ones on average, and anion vacancies' 0.5 eV."}}, "run_times": {"this_property": ["Our DFT code, r²SCAN single point (27 atoms, 25 k-points): 12 s on 4 vCPUs (AMD EPYC).", "Our DFT code, HSE06 single point (27 atoms, 32 k-points): 97 s on 32 vCPUs (Intel Xeon).", "Our DFT code, r²SCAN single point with band energies (27 atoms, 32 k-points, bands at 4 k-points): 12 s on 4 vCPUs (AMD EPYC).", "Our DFT code, r²SCAN DFPT permittivity and Born charges with their ground state (27 atoms, 25 k-points): 15 min on 16 vCPUs (AMD EPYC).", "Our DFT code, r²SCAN DFPT Γ-point phonons with their ground state (27 atoms, 25 k-points): 4.1 h on 16 vCPUs (Intel Xeon).", "pydefect, finite-size charge corrections, 31 runs: 2 to 3 s each on 4 vCPUs, summing to 76 s.", "Its runs, timed or not, include those on the perfect crystal, and the semilocal search for the defect's structures."]}}